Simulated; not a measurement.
{"step": "AlH(CH3)2F* + TiF3* → Al(CH3)2F* + TiHF3*", "face": "γ-TiAl(110)", "about": "Part of a network of reactions for the thermal atomic layer deposition of TiAl on itself. The slab was cut from the crystal at rev-vdW-DF2's lattice (a = 2.808, c = 4.064 Å), and is 8.4 Å thick, with its lowest 57% of atoms held and Al outermost. Its indices are those of the usual four-atom cell, whose a is √2 times that one. In rev-vdW-DF2 it had the lowest surface energy, by only 1 to 3%, of 8 endings of 5 low-index faces that aren't polar, each in its smallest cell, at chemical potentials midway between those of the film's equilibria with its two neighbouring solids. In rev-vdW-DF2's tests of this slab with Cl, CO and an adatom, a finer k-mesh than the energies' moved an energy of adsorption by up to 0.02 eV (1.3%), a wider cell (where the site was the same) by 0.02 eV (1.4%), and more held layers by 0.09 eV (6.0%), where the percentages are of those energies' mean size. The film is taken to be this form of the crystal, though it may grow in another, or be amorphous. The clean slab has no moment in rev-vdW-DF2, but r²SCAN+rVV10 has a magnetic state that is 5 meV an atom lower, which isn't used.", "method": "Plane-wave PAW DFT in our DFT code. rev-vdW-DF2 made the structures and vibrations, from starts that learned potentials proposed, and r²SCAN+rVV10, optB88-vdW and RPBE are single points on those structures. optB88-vdW is close kin to rev-vdW-DF2, so their agreement shows little, and RPBE has no dispersion, so it binds large fragments too weakly. A star marks what is adsorbed. Each fragment is alone in its cell on a clean face, where a film that grows is crowded and rough. Energies are electronic, with no zero-point energy unless they say so. The slab is Al48Ti36, with its lowest 48 atoms held, in a cell of 1.37 nm² by 27.5 Å, with a dipole correction. Its k-mesh is 2×2 shifted for structures and 3×3 for energies, which are extrapolated from a Gaussian smearing of 0.2 eV. Each energy had a search for lower electronic states. rev-vdW-DF2's also tested for a magnet, and the other methods have spin only where it found one. Wavenumbers are with the slab held still, so by the reduced mass the stretch of a bond to one of its atoms is too low, by up to about half where that atom is much the lighter. Reactants and products are each at their lowest found, and apart, from runs that aren't among those timed here. Atoms count as bonded within 1.22 times the sum of their covalent radii plus 0.1 Å, and hollows of different stacking aren't told apart.", "search": "The learned potential PET-MAD began 18 scans and 40 guesses with the bonds half made, and refined the lowest, which it also tried at 24 other places. Another learned potential climbed from 32 copies of the lowest tops. DFT tried 2 of the lowest paths, and a lower one may exist. Moves between sites and conformers are taken to be faster than the step. One calculator jumped between all these structures, which is the likely cause of any warning on its trajectory's energy.", "known_errors": ["Against 15 barriers of small molecules on Ru, Rh, Ir and NiAl, derived from measurements (three are those of functionals that match molecular beams, one of them RPBE), the mean absolute error was 0.41 eV (46% of the mean size) in rev-vdW-DF2, 0.50 (55%) in r²SCAN+rVV10, 0.35 (39%) in optB88-vdW and 0.16 (18%) in RPBE. On average rev-vdW-DF2 put the 7 from the gas 0.56 eV (77%) too low, the 5 splittings on the surface 0.29 eV (31%) too low and the 3 recombinations 0.28 eV (22%) too high. In rev-vdW-DF2, 29 differences between them of over 0.2 eV (0.87 on average) were 58% off, and 86% had the right sign. So rev-vdW-DF2 missed our pass mark (0.2 eV and 25%, with differences under 50% off and 85% right in sign). RPBE met it. Trends between faces are barely tested. No measured case had a halogen, a precursor or a large ligand, or was on Mo or a silicide.", "In all 26 whole reactions that were checked against tabulated enthalpies (of metal halides, carbonyls and RuO₄), all four methods put the way from the gaseous precursor to the film too far uphill, by a mean 1.6 to 1.9 eV a molecule (47% to 57% of the mean size). Their spread doesn't show this error, and how it's shared among the steps is unknown.", "A random 162 steps were searched again on PET-MAD alone, about three times as hard and from another seed. In rev-vdW-DF2 its top was over 0.1 eV lower (about 14% of a typical barrier) in 24, and that much higher in 11. Only 10 of the lower ones were converged saddles that lead to the products, and those were at most 0.5 eV lower.", "As a test of the program alone, VASP made r²SCAN+rVV10 single points on the same structures for 1099 steps of smaller fragments without spin. Its barriers differed from our DFT code's by a mean 0.004 eV (0.6% of their mean size), and by at most 0.03."], "outcome": "The top is a saddle that was converged on DFT's forces, with a negative curvature along its mode. DFT relaxations from its two sides gave the structures before and after it. Those could stop at 0.05 eV/Å, so either may be a shelf and no true minimum.", "top_above_the_reactants_eV": {"rev-vdW-DF2": -0.3, "r²SCAN+rVV10": -0.53, "optB88-vdW": -0.15, "RPBE": 0.27, "range": "0.80 eV, 256% of their mean size (0.38 eV without RPBE)"}, "reaction_energy_eV": {"rev-vdW-DF2": -0.61, "r²SCAN+rVV10": -0.82, "optB88-vdW": -0.49, "RPBE": -0.33, "range": "0.49 eV, 87% of their mean size (0.33 eV without RPBE)", "signs": "agree"}, "rates": {"about": "By transition-state theory, at kT/h over the highest in free energy of the top and the two sides, with no tunnelling, diffusion or count of equivalent paths. Where two fragments meet, a constant is per site, and is to be multiplied by both coverages. The adsorbate's atoms vibrate harmonically on a rigid slab, with imaginary modes and those under 50 cm⁻¹ raised to that, which understates the entropy of what is loosely bound.", "°C": [200, 300, 400], "forward": {"rev-vdW-DF2_zero_point_change_to_the_top_eV": -0.02, "rev-vdW-DF2_prefactor_over_the_top_at_300_°C_per_s": "1.6e+11", "log10_rate_constant_per_s": {"rev-vdW-DF2": [13.0, 13.1, 13.1], "r²SCAN+rVV10": [13.0, 13.1, 13.1], "optB88-vdW": [13.0, 12.7, 12.5], "RPBE": [8.5, 9.0, 9.3], "range": [4.5, 4.1, 3.8], "range_without_RPBE": [0.0, 0.4, 0.6]}}, "backward": {"rev-vdW-DF2_zero_point_change_to_the_top_eV": -0.02, "rev-vdW-DF2_prefactor_over_the_top_at_300_°C_per_s": "5.2e+12", "log10_rate_constant_per_s": {"rev-vdW-DF2": [8.0, 9.2, 10.1], "r²SCAN+rVV10": [5.7, 7.4, 8.5], "optB88-vdW": [9.2, 9.9, 10.4], "RPBE": [6.5, 7.7, 8.4], "range": [3.5, 2.5, 2.0], "range_without_RPBE": [3.5, 2.5, 1.9]}}}, "in_rev-vdW-DF2": {"apart": {"AlH(CH3)2F*": "F to 1 Al; H to 1 Al", "TiF3*": "Ti to 4 Al and 1 Ti; F to 1 Al (×3)", "Al(CH3)2F*": "Al to 4 Al and 1 Ti; C to 1 Al; F to 1 Al", "TiHF3*": "Ti to 4 Al and 1 Ti; F to 1 Al (×3); H to 1 Al"}, "along_the_path": {"before": {"eV_against_the_top_on_the_structures_mesh": -0.09, "parting_Al1–H11_Å": 1.89, "forming_H11–Ti12_Å": 3.07, "bonded": "Al to 1 Al and 1 Ti; C to 1 Al; H to 2 Al and 1 Ti; Ti to 4 Al and 1 Ti; F to 1 Al (×3)"}, "top": {"eV_against_the_top_on_the_structures_mesh": 0.0, "parting_Al1–H11_Å": 1.92, "forming_H11–Ti12_Å": 2.31, "bonded": "Al to 2 Al and 1 Ti; C to 1 Al; H to 1 Al and 1 Ti; Ti to 4 Al and 1 Ti; F to 1 Al (×3)"}, "after": {"eV_against_the_top_on_the_structures_mesh": -0.35, "parting_Al1–H11_Å": 2.69, "forming_H11–Ti12_Å": 2.06, "bonded": "Al to 2 Al and 1 Ti; C to 1 Al; H to 1 Al and 2 Ti; Ti to 4 Al and 1 Ti; F to 1 Al (×3)"}}, "at_the_top": {"bonds_to_the_slab_Å": {"Al1–Al(s)": [2.57, 3.11], "Al1–Ti(s)": [2.88], "C2–Al(s)": [2.24], "H11–Ti(s)": [1.79], "H11–Al(s)": [1.93], "Ti12–Ti(s)": [2.69], "Ti12–Al(s)": [2.82, 2.86, 2.9, 3.06], "F13–Al(s)": [1.87], "F14–Al(s)": [1.89], "F15–Al(s)": [1.82]}, "own_bonds_Å": {"Al1–C2": 2.15, "Al1–C6": 1.97, "Al1–F10": 1.88, "Al1–H11": 1.92, "F10–Ti12": 2.03, "Ti12–F13": 1.98, "Ti12–F14": 1.99, "Ti12–F15": 2.08}, "bader_charge_e": -2.59, "bader_charges_e": {"Al1": 1.9, "C2": -0.91, "C6": -0.71, "F10": -0.85, "Ti12": 1.35, "F13": -0.84, "F14": -0.85, "F15": -0.86}, "work_function_eV": {"clean": 4.29, "with_it": 4.37}, "d_band_centre_of_the_bonded_atoms_when_clean_eV": 1.13, "largest_move_of_a_slab_atom_Å": 0.3, "wavenumbers_cm-1": "330i 76 92 106 125 130 137 151 162 171 181 199 206 207 232 255 270 279 304 324 388 395 413 427 443 459 549 607 645 646 681 839 1184 1200 1382 1387 1394 1404 1603 2899 2911 2955 2977 2999 3008", "structure_Å": "Al1 0.00 0.00 1.65; C2 1.81 0.92 2.37; H3 1.76 0.17 3.18; H4 1.48 1.90 2.77; H5 2.89 1.00 2.16; C6 -1.30 0.72 2.95; H7 -2.35 0.42 2.79; H8 -1.03 0.34 3.95; H9 -1.27 1.82 2.99; F10 0.44 -1.70 2.34; H11 -0.81 -1.24 0.43; Ti12 -0.44 -3.29 1.44; F13 -1.72 -4.75 1.83; F14 1.12 -4.44 1.92; F15 -2.18 -2.24 1.90; Ti(s) -0.34 -0.54 -1.15; Al(s) -2.45 0.92 -0.02; Al(s) 1.89 0.86 0.13; Al(s) -2.60 -1.92 0.15; Ti(s) -0.37 -3.32 -1.25; Al(s) 1.73 -4.72 0.15; Al(s) -2.38 -4.82 0.08; Al(s) 1.84 -1.96 -0.10"}}, "notes": ["In rev-vdW-DF2, r²SCAN+rVV10, optB88-vdW the top lies below the reactants or the products, so the barrier is only the rise to the higher of those."], "doubts": ["Some of these results are doubtful; see the notes after them."], "notes_on_the_results": {"doubts": ["TiF3* has a moment, but r²SCAN+rVV10 would make the whole slab a magnet. So that method ran without spin, and its energy includes rev-vdW-DF2's change with spin, of -0.01 eV.", "TiF3* has a moment in RPBE that differs from rev-vdW-DF2's by over 2 μB, so that energy may include the slab's own magnetism.", "The minimum just before the top, with the reactants side by side, lies 0.36 eV below them apart, so the barrier from there is that much higher."]}, "run_times": ["a search for a fragment's poses with the learned potential PET-MAD (95 atoms): 749 s on 16 vCPUs (AMD EPYC).", "a search for a step's saddles with the learned potential PET-MAD (99 atoms): 2,933 s on 16 vCPUs (AMD EPYC).", "rev-vdW-DF2 search for a saddle and its ends in our DFT code, with the learned potential PET-MAD choosing the steps, 2 runs (99 atoms): 451 to 568 s each on 16 vCPUs (AMD EPYC).", "rev-vdW-DF2 relaxation of a slab in our DFT code (84 atoms): 24 s on 16 vCPUs (AMD EPYC).", "rev-vdW-DF2 single point on a slab in our DFT code, with a search for lower electronic states, 3 runs (84 to 99 atoms): 22 to 327 s each on 16 vCPUs (AMD EPYC).", "r²SCAN+rVV10 single point on a slab in our DFT code, with a search for lower electronic states, 2 runs (84 to 99 atoms): 122 to 169 s each on 16 vCPUs (AMD EPYC).", "optB88-vdW single point on a slab in our DFT code, with a search for lower electronic states, 2 runs (84 to 99 atoms): 37 to 95 s each on 16 vCPUs (AMD EPYC, Intel Xeon).", "RPBE single point on a slab in our DFT code, with a search for lower electronic states, 2 runs (84 to 99 atoms): 27 to 42 s each on 16 vCPUs (AMD EPYC).", "searches for saddles and their ends with a learned potential, and not DFT (99 atoms): 39 s on one shared H100.", "rev-vdW-DF2 force constants of an adsorbate by finite differences in our DFT code, 3 runs (99 atoms): 383 to 782 s each on 16 vCPUs (AMD EPYC, Intel Xeon)."]}